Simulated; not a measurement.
{"formula": "Li2AgPuCl6", "space_group": "R3", "property": "orbital make-up of the electronic states", "method": {"name": "r²SCAN+U (U = 1 eV on Pu), with Löwdin's projections of the states", "program": "dft", "known_error": "We haven't tested it with a U on an f shell, and without a U another choice of orbitals often changes a share by 10 to 60% of itself, and typically moves a centre by 0.1 eV, or by 0.3 for an early metal's d and 0.7 for a metal's p."}, "notes": ["The DFT code projects the states on free atoms' orbitals, made orthogonal by Löwdin's method, and our own script averages over energy, so counts and shares are approximate.", "A shell's centre is the mean energy of the middle 80% of its filled states, over all its element's atoms, and its marks are the means around their 10% and 90% points. Its count includes its share of the bonds, so a formally empty shell has one too.", "Energies are from the valence-band top, and states are counted down to −12 eV, or −17 for Pu 6d and Cl 3p. A shell may have gaps between its marks, so its centre is a mean and needn't be a level. Weight in a distant band can pull a mark far out, and the centre too.", "The U lowers the filled states of the shell that it acts on and raises the empty ones, so these figures depend on its size.", "In reality the 5f states of Pu are much changed by spin–orbit coupling and by correlation, which are left out, so their figures are only a rough guide.", "The shares of the highest filled and the lowest empty state are means over any states that are degenerate with them. Those within 0.3 eV can differ, since a flatter band nearby can outweigh that state.", "The rest of the states lies in shells that aren't named, such as most elements' outer s, or in no orbital, as between the atoms. Most metals' empty p shells aren't projected on, so their neighbours' counts and shares take in part of that weight.", "The d shell of Pu is wide enough to take in part of the neighbours' states, so its weight in the filled states can be too high.", "The remaining notes are on the crystal's structure and ground state.", "With spin–orbit coupling a gap in r²SCAN+U is usually too narrow, so it needn't be nearer the real one than the gap without.", "r²SCAN+U can choose the wrong magnetic order, or give one to a crystal that really has none."], "caution": "The crystal's structure or ground state is in some doubt; see the notes after the results.", "structure": {"cell": {"a": 6.682, "c": 18.083}, "sites": [["Li", "3a", 0, 0, 0], ["Li", "3a", 0, 0, 0.4919], ["Ag", "3a", 0, 0, 0.2065], ["Pu", "3a", 0, 0, 0.6934], ["Cl", "9b", 0.0078, 0.6328, 0.2599], ["Cl", "9b", 0.0111, 0.3711, 0.76]], "relaxed_in": "r²SCAN+U (U = 1 eV on Pu)", "starting_structure": "a calculated one from the Alexandria database"}, "values": {"filled_shells": {"Ag 4d": {"electrons_per_atom": 9.9, "centre_eV": -1.8, "lower_mark_eV": -3.5, "upper_mark_eV": -0.7}, "Pu 6d": {"electrons_per_atom": 1.8, "centre_eV": null, "lower_mark_eV": null, "upper_mark_eV": -2.1}, "Pu 5f": {"electrons_per_atom": 5.2, "centre_eV": -0.54, "lower_mark_eV": -2.2, "upper_mark_eV": 0.0}, "Cl 3p": {"electrons_per_atom": 5.5, "centre_eV": -2.86, "lower_mark_eV": -4.0, "upper_mark_eV": -1.5}}, "shares_within_0.3_eV_of_the_valence_band_top_percent": {"Pu 5f": 86, "Cl 3p": 9, "Ag 4d": 3, "the rest": 1}, "shares_within_0.3_eV_of_the_conduction_band_bottom_percent": {"Pu 5f": 92, "Cl 3p": 6, "the rest": 2}, "shares_of_the_highest_filled_state_percent": {"Pu 5f": 97, "Cl 3p": 2, "Ag 4d": 1}, "shares_of_the_lowest_empty_state_percent": {"Pu 5f": 93, "Cl 3p": 5, "the rest": 2}, "other_spins_edge_below_the_valence_band_top_eV": 0.58, "other_spins_edge_above_the_conduction_band_bottom_eV": 1.67, "top_and_bottom_have_opposite_spins": false}, "ground_state": {"method": "r²SCAN+U", "program": "dft", "energy_above_hull_meV_per_atom": 34, "magnetic_order": "ferromagnetic", "kind_of_order_is_decided_in_this_method": false}, "notes_on_the_results": {"notes": ["Part of Pu 6d lies far down, among the s bands, which pull its lower mark down to −15.0 eV, and can pull its centre too, which comes out at −6.03 eV, so neither is given as a value.", "The remaining notes are on the crystal's structure and ground state.", "The ground state's moments on plutonium are the spins alone, without the orbital moments that spin–orbit coupling brings. The real moments on plutonium, and their order, may be quite different, or they may vanish.", "The magnetic order is undecided, since the lowest states are too close to rank with confidence.", "An order of the f orbitals strains the crystal by up to 0.3% and shifts atoms by up to 0.04 Å, which is averaged out in the structure that is given.", "The electrons with a U may settle in several states, and this is the lowest that a search found in this cell."]}, "run_times": {"this_property": ["r²SCAN+U single point with density of states (10 atoms, 100 k-points, 1,080-point k-mesh for the density of states, spin-polarised): 78 s on 16 vCPUs (AMD EPYC)."]}}